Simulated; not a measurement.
{"formula": "SrLaAsSe", "space_group": "R3m", "property": "core-level binding energy in X-ray photoemission", "of": {"line": "As 3d5/2"}, "method": {"name": "HSE06 without the valence electrons' spin–orbit coupling, with a core electron taken out of one atom in a supercell of 48 atoms, and the valence electrons relaxed (ΔSCF)", "program": "dft", "known_error": "In our tests without moments, this calculation in HSE06 put 15 measured lines of elements past Ti too low by 0.4 to 2.8 eV, so only differences between one element's crystals should be set against measurements."}, "notes": ["The hole leaves the supercell charged. The DFT code adds 0.24 eV for its periodic images, with the electrons' permittivity of 7.0 to 8.1 that it gives in r²SCAN.", "Counted from the valence band's top, an energy tells as much of that top as of the atom's charge, and a spectrum that is counted from the Fermi level would lie higher.", "The energies are the calculation's own, with no measured line to set their scale. In the supercell, the DFT code's search for a lower state of the electrons was off. Satellites, vibrations and surfaces are left out.", "The remaining notes are on the crystal's structure and ground state.", "The gap in r²SCAN+rVV10 is typically 20 to 30% too narrow, by our tests."], "values": {"binding_energy_from_the_valence_band_top_eV": 38.34, "counted_from": "the valence band's top"}, "structure": {"cell": {"a": 4.402, "c": 21.583}, "sites": [["Sr", "3a", 0, 0, 0], ["La", "3a", 0, 0, 0.4933], ["As", "3a", 0, 0, 0.753], ["Se", "3a", 0, 0, 0.2456]], "relaxed_in": "r²SCAN+rVV10", "starting_structure": "a calculated one from the Alexandria database"}, "ground_state": {"method": "r²SCAN+rVV10", "program": "dft", "energy_above_hull_meV_per_atom": 65, "magnetic_order": "none"}, "notes_on_the_results": {"notes": ["The same calculation in plain r²SCAN gives 39.39 eV. Part of that difference is the core's own, and alike in all of the element's crystals."]}, "run_times": {"this_property": ["HSE06 single point (4 atoms, 96 k-points): 18 s on 16 vCPUs (Intel Xeon).", "r²SCAN DFPT permittivity and Born charges with their ground state (4 atoms, 256 k-points, further k-points of its own for the field's response): 61 s on 4 vCPUs (AMD EPYC).", "pydefect, image-charge correction: 3 s on 4 vCPUs (AMD EPYC).", "HSE06 ΔSCF core-level binding energy from a ground state and a spin-polarised core-hole run (48 atoms, 8 k-points): 2.1 h on 32 vCPUs (Intel Xeon).", "r²SCAN+rVV10 single point (4 atoms, 96 k-points): 15 s on 4 vCPUs (Intel Xeon).", "r²SCAN single point (4 atoms, 96 k-points): 9 s on 4 vCPUs (AMD EPYC).", "r²SCAN ΔSCF core-level binding energy from a ground state and a spin-polarised core-hole run (48 atoms, 8 k-points): 4.7 min on 16 vCPUs (Intel Xeon).", "Together these used 68 vCPU-hours."]}}